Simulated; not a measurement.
{"series": "Crystals of Ga with 2 ligands bound by 1 H, 1 ligand bound by 3 N", "what_changes": "the ligands, or the crystal's form", "about": "These values are gathered from the members' own records, and the series may have further members that aren't given here. A pair of members is compared in the methods that have both. The methods disagree on it if two put it in opposite orders, each by more than any stated margin, and it's otherwise too close to tell if one is within that margin. Signs are counted likewise. A percentage is null where the mean size is within the margin. Agreement between methods doesn't show that they're right.", "quantities": [{"quantity": "the static energy of sublimation, in kJ/mol", "methods_and_checks": ["Plane-wave PAW DFT in VASP 6.6.1, at 520 eV, without spin–orbit coupling. rev-vdW-DF2 relaxed the crystal, with its cell and in its starting symmetry unless a mode at Γ proved clearly unstable, and the free molecule. r²SCAN-D4, r²SCAN+rVV10 and, in all but the dearest crystals, PBE0-D4 are single points on those structures. The compound is taken to stay this crystal and to evaporate whole: melting, other crystal forms, the loss of a ligand and decomposition weren't calculated, so a value doesn't show that it can be sublimed. In a check against measurements, rev-vdW-DF2 met our marks for enthalpies and temperatures, but missed our mark for changes between like compounds. They're mostly halides, carbonyls, cyclopentadienyls and β-diketonates, with no amide or alkoxide. Some vibrations, single points and gases' shapes were redone after its first scores. On 69 measured crystals the enthalpy's mean error was 13% in rev-vdW-DF2, 13% in r²SCAN-D4, 19% in r²SCAN+rVV10 and 11% in PBE0-D4, with biases of +8%, +3%, +17% and +3%. Part of that is the measurements', as two of one compound differ by 13% on average, in the 39 that have several. In rev-vdW-DF2 the change between 92 like pairs was off by 14 kJ/mol (81% of its mean size), with the right sign in 40 of the 53 changes of 10 kJ/mol or more. On 29, the kelvins at which a measured pressure is reached were off by 8%, 12%, 8% and 12%, in that order of methods, and the pressures by a mean 1.0, 1.6, 1.0 and 1.7 powers of ten. For the 16 metal-organics, hypothetical packings included, log10 of the calculated pressure over the measured one averaged +1.2, +1.9, +0.1 and +2.4, and 9 M(acac)3's entropies of sublimation were 12 to 20% too high, which r²SCAN+rVV10's high enthalpies offset. Hypothetical packings were off by 24% in 25 enthalpies and 15% in 6 temperatures, in rev-vdW-DF2. The worst temperature, ZrBr4's, was off by -44%."], "members": [{"member": "Ga(C8H20N3)H2 (C8H20N3 is CN(C)CC[N-]CCN(C)C) in Pbcn, COD 7100049", "rev-vdW-DF2": 88.8, "r²SCAN-D4": 82.2, "r²SCAN+rVV10": 90.7, "PBE0-D4": 81.2}, {"member": "Ga(C10H18N3)H2 (C10H18N3 is CN(C)Cc1ccc(CN(C)C)[n-]1) in P2_1/c, hypothetical, packed as its analogue in COD 4077363", "rev-vdW-DF2": 95.7, "r²SCAN-D4": 91.9, "r²SCAN+rVV10": 100.2, "PBE0-D4": 92.7}, {"member": "Ga(C12H22N3)H2 (C12H22N3 is CN(C)Cc1ccc(CNC(C)(C)C)[n-]1) in C2/c, hypothetical, packed as its analogue in COD 4314438", "rev-vdW-DF2": 121.5, "r²SCAN-D4": 114.5, "r²SCAN+rVV10": 125.0, "PBE0-D4": 117.1}], "agreement": {"margin": 2.0, "all methods": {"on_each_member's_sign": {"agree": 3, "disagree": 0}, "on_each_pair's_order": {"agree": 3, "disagree": 0}}, "r²SCAN-D4 against rev-vdW-DF2": {"on_each_member's_sign": {"agree": 3, "disagree": 0}, "on_each_pair's_order": {"agree": 3, "disagree": 0}, "mean_difference": -5.8, "mean_absolute_difference_as_percent_of_the_mean_size": 5.7, "mean_absolute_difference_in_changes_between_members_as_percent_of_their_mean_size": 9.8}, "r²SCAN+rVV10 against rev-vdW-DF2": {"on_each_member's_sign": {"agree": 3, "disagree": 0}, "on_each_pair's_order": {"agree": 3, "disagree": 0}, "mean_difference": 3.3, "mean_absolute_difference_as_percent_of_the_mean_size": 3.2, "mean_absolute_difference_in_changes_between_members_as_percent_of_their_mean_size": 8.0}, "PBE0-D4 against rev-vdW-DF2": {"on_each_member's_sign": {"agree": 3, "disagree": 0}, "on_each_pair's_order": {"agree": 3, "disagree": 0}, "mean_difference": -5.0, "mean_absolute_difference_as_percent_of_the_mean_size": 4.9, "mean_absolute_difference_in_changes_between_members_as_percent_of_their_mean_size": 14.1}}}]}